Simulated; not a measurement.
{"formula": "Ba3Bi2TeO9", "space_group": "P-3c1", "property": "the gap and the moments in a hybrid functional", "method": {"name": "a hybrid functional, starting from the crystal as relaxed in r²SCAN", "program": "dft", "settings": {"hybrid": "r2SCANh"}, "run_in": "r²SCANh", "as_run": ["The DFT code calculated the crystal as relaxed in r²SCAN, with no atom moved, in r²SCANh, which has 10% exact exchange at every range, with the rest of exchange and correlation from r²SCAN."], "in_general": "Bands and any moments are made self-consistent in the hybrid from the ground state's magnetic order, with atoms held and without spin–orbit coupling. The less a crystal screens, the more exact exchange it needs. In our tests against 125 nonmagnetic solids' measured gaps, HSE06 was mostly nearer where PBE0 gave under 5 eV, which averaged 0.5 too wide. PBE0 was nearer above. Beyond 6.5 eV both fell short. The DFT code gives the levels and the moments, and our own scripts find the band edges among them.", "caveats": ["Spin–orbit coupling, which is left out, may narrow this gap. In our tests on 266 insulators with bismuth, pooled over methods from PBE and r²SCAN to hybrids and G₀W₀, it took 0.45 eV off the gap in the median, and up to 1.7."]}, "notes": ["The DFT code calculated the crystal as relaxed in r²SCAN, with no atom moved, in r²SCANh, which has 10% exact exchange at every range, with the rest of exchange and correlation from r²SCAN."], "values": {"band_gap_by_r²SCANh_in_eV": 3.18}, "structure": {"cell": {"a": 6.212, "c": 14.819}, "sites": [["Ba", "2a", 0, 0, 0.25], ["Ba", "4d", "1/3", "2/3", 0.081], ["Bi", "4d", "1/3", "2/3", 0.3324], ["Te", "2b", 0, 0, 0], ["O", "6f", 0.4459, 0, 0.25], ["O", "12g", 0.0759, 0.2857, 0.9248]], "relaxed_in": "r²SCAN", "starting_structure": "a measured one from the Crystallography Open Database"}, "notes_on_the_results": {"notes": ["Band gap (r²SCANh): 3.18 eV, indirect, from a point near k = (0.01, 0.25, 0.11) to Γ. At their nearest, the two edges' k-points lie 0.30 Å⁻¹ apart. The least direct gap is 3.32 eV, at Γ. Spin–orbit coupling, which is left out, may narrow this gap. In our tests on 266 insulators with bismuth, pooled over methods from PBE and r²SCAN to hybrids and G₀W₀, it took 0.45 eV off the gap in the median, and up to 1.7. r²SCAN's own gap is 2.61 eV, and its least direct gap is 2.74 eV. Here k is in the reciprocal axes of the conventional cell."]}, "run_times": {"this_calculation": ["r²SCANh single point with band energies (30 atoms, 36 k-points, bands at 6 k-points): 1.7 min on 16 vCPUs (Intel Xeon)."]}}